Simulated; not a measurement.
{"formula": "BaAu2Te2", "space_group": "I4_1/amd", "property": "Seebeck coefficient against doping and temperature", "of": {"carriers": "electrons"}, "method": {"name": "Boltzmann equation at a constant relaxation time, on HSE06's bands with spin–orbit coupling, as our own script fitted them to its levels and r²SCAN's", "program": "The DFT code and BoltzTraP2 26.3.1", "known_error": "In our only tests with gaps over 1 eV in r²SCAN, on three oxides and TiCoSb, whose gaps reach 2.2 eV, it fell short of all 14 measured coefficients, typically by a third."}, "notes": ["BoltzTraP2 interpolated the bands from 121 k-points that symmetry leaves distinct, and misses further points near the edges by about 1 meV.", "Each mass is that of one parabolic band with as many electrons and the same conductivity or Seebeck coefficient.", "The values without an axis are for grains of all orientations side by side.", "While one sign of carrier conducts, the coefficient depends on how the relaxation time changes with energy, and not on its length. The second set of values has scattering in proportion to the density of states, which in doped crystals missed measurements by more, nearly always falling short, and sometimes had the wrong sign.", "The highest power factor is sought among the dopings of 10¹⁷ to 10²¹ per cm³ that give the coefficient the carriers' own sign, and leave the Fermi level within 0.5 eV of the gap.", "Doping only moves the Fermi level in the static crystal's bands, which is crude at 10²¹ per cm³. Phonon drag and polarons are left out, and whether the crystal can be so doped or so heated isn't calculated.", "The remaining notes are on the crystal's structure and ground state.", "The gap in r²SCAN+rVV10 is typically 20 to 30% too narrow, by our tests."], "caution": "Some of these results are doubtful; see the notes after them.", "values": {"net_doping_per_cm3": [1e+18, 1e+19, 1e+20, 1e+21], "seebeck_coefficient_microvolt_per_K": {"300 K": [-433, -240, -82, null], "600 K": [-521, -325, -144, null], "900 K": [-574, -377, -189, null]}, "seebeck_coefficient_with_scattering_by_density_of_states_microvolt_per_K": {"300 K": [-387, -198, -55, null], "600 K": [-474, -279, -106, null], "900 K": [-525, -328, -144, null]}, "seebeck_coefficient_by_axis_microvolt_per_K": {"a": {"300 K": [-435, -242, -84, null], "600 K": [-524, -327, -146, null], "900 K": [-577, -380, -192, null]}, "c": {"300 K": [-432, -238, -80, null], "600 K": [-519, -322, -142, null], "900 K": [-571, -373, -185, null]}}, "conductivity_over_relaxation_time_1e18_per_ohm_m_s": {"300 K": [0.085, 0.85, 8.3, null], "600 K": [0.083, 0.83, 8.1, null], "900 K": [0.08, 0.8, 7.8, null]}, "conductivity_over_relaxation_time_by_axis_1e18_per_ohm_m_s": {"a": {"300 K": [0.063, 0.63, 6.2, null], "600 K": [0.062, 0.62, 6.1, null], "900 K": [0.061, 0.61, 6.0, null]}, "c": {"300 K": [0.13, 1.3, 12, null], "600 K": [0.12, 1.2, 12, null], "900 K": [0.12, 1.2, 11, null]}}, "undoped_seebeck_coefficient_microvolt_per_K": {"900 K": -340}, "undoped_seebeck_coefficient_with_scattering_by_density_of_states_microvolt_per_K": {"900 K": -674}, "undoped_seebeck_coefficient_by_axis_microvolt_per_K": {"a": {"900 K": -71}, "c": {"900 K": -767}}, "undoped_conductivity_over_relaxation_time_1e18_per_ohm_m_s": {"900 K": 0.00022}, "undoped_conductivity_over_relaxation_time_by_axis_1e18_per_ohm_m_s": {"a": {"900 K": 0.0002}, "c": {"900 K": 0.00025}}, "undoped_carriers_of_each_sign_per_cm3": {"900 K": 1800000000000000.0}, "fermi_level_above_the_conduction_band_bottom_eV": {"300 K": [-0.07, 0.0, 0.12, null], "600 K": [-0.19, -0.06, 0.1, null], "900 K": [-0.33, -0.14, 0.07, null]}, "conductivity_mass_in_electron_masses": {"300 K": [0.33, 0.33, 0.34, null], "600 K": [0.34, 0.34, 0.35, null], "900 K": [0.35, 0.35, 0.36, null]}, "seebeck_mass_in_electron_masses": {"300 K": [0.63, 0.62, 0.62, null], "600 K": [0.62, 0.62, 0.62, null], "900 K": [0.62, 0.62, 0.62, null]}, "highest_power_factor_over_relaxation_time_1e10_W_per_m_K2_s": {"300 K": 6.2, "600 K": 17, "900 K": 30}, "doping_at_that_power_factor_per_cm3": {"300 K": 4e+19, "600 K": 1e+20, "900 K": 2e+20}, "seebeck_coefficient_at_that_power_factor_microvolt_per_K": {"300 K": -133, "600 K": -136, "900 K": -140}, "gap_of_these_bands_eV": 1.7}, "structure": {"origin_choice": 2, "cell": {"a": 6.929, "c": 14.36}, "sites": [["Ba", "4a", 0, 0.75, 0.125], ["Au", "8d", 0, 0, 0.5], ["Te", "8e", 0, 0.25, 0.1164]], "relaxed_in": "r²SCAN+rVV10", "starting_structure": "a guess, made by putting other elements into another crystal's structure, and relaxing or resizing it with learned potentials"}, "ground_state": {"method": "r²SCAN+rVV10", "program": "dft", "energy_above_hull_meV_per_atom": 101, "magnetic_order": "none"}, "notes_on_the_results": {"notes": ["The bands are r²SCAN's, corrected by a fit to HSE06's own levels at 35 k-points. Near the edges the fit misses a point that is left out of it by about 2 meV, on average.", "The bands have a gap of 1.70 eV, against a gap of 1.22 eV in r²SCAN with spin–orbit coupling.", "Within 0.3 eV of their bottom, the conduction bands have minima at the zone-boundary point k = (0, 0, 1) (one valley, shared by 2 bands). Here k is in the reciprocal axes of the conventional cell. Valleys with a barrier of under 15 meV between them count as one.", "The undoped values hang on the gap, and the coefficient above all on the assumption that electrons and holes have the same relaxation time. At 900 K they hold only for a perfect crystal, since a real one's defects can outnumber so few carriers. At 900 K the coefficient can be tens of μV/K off, since the sums count no state over 18 kT from the Fermi level. At 300 and 600 K the gap is too wide for the sums to give them.", "A null Seebeck coefficient at one doping is where the Fermi level would lie over 0.5 eV beyond the gap, which wasn't calculated.", "The remaining notes are on the crystal's structure and ground state.", "Another structure of this formula, one built by analogy with a form of BaAg₂Te₂, in space group Pnma, lies 49 meV per atom below the crystal."]}, "run_times": {"this_property": ["r²SCAN single point, 2 runs (10 atoms): 9 s (32 k-points) and 13 s (147 k-points) on 4 vCPUs (AMD EPYC).", "r²SCAN single point with band energies, 2 runs (10 atoms, 32 k-points): 13 s (bands at 14 k-points) and 22 s (bands at 41 k-points) on 4 vCPUs (AMD EPYC).", "r²SCAN+SOC single point with band energies, 4 runs (10 atoms, 32 k-points): from 11 s (bands at 7 k-points) to 46 s (bands at 77 k-points) on 16 vCPUs (AMD EPYC), summing to 1.7 min.", "r²SCAN+SOC single point with band energies (10 atoms, 32 k-points, bands at 5 k-points): 29 s on 4 vCPUs (Intel Xeon).", "Gaussian-process model of a hybrid's correction to the bands, 3 runs: 1 s each on 4 vCPUs (Intel Xeon), summing to 3 s.", "HSE06+SOC single point with band energies, 3 runs (10 atoms, 16 k-points, light settings): from 55 s (bands at 9 k-points) to 75 s (bands at 12 k-points) on 32 vCPUs, summing to 3.2 min.", "BoltzTraP2, band interpolation and Boltzmann transport (10 atoms, 9 bands, 121 irreducible k-points): 3 s on 4 vCPUs (Intel Xeon).", "BoltzTraP2, band interpolation and search for valleys (10 atoms, 9 bands, 121 irreducible k-points): 2 s on 4 vCPUs (Intel Xeon).", "Together these used 2.3 vCPU-hours."]}}